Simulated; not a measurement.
{"formula": "Ta3Nb4Au", "space_group": "Pmmm", "property": "orbital make-up of the electronic states", "method": {"name": "r²SCAN, with Löwdin's projections of the states", "program": "our DFT code", "known_error": "In our tests on 61 crystals, our DFT code and VASP agreed within 0.05 eV on a centre and 1 point on a share nine times in ten, but another choice of orbitals often changes a share by 10 to 60% of itself, and typically moves a centre by 0.1 eV, or by 0.3 for an early metal's d and 0.7 for a metal's p."}, "notes": ["Our DFT code projects the states on free atoms' orbitals, made orthogonal by Löwdin's method, and our own script averages over energy, so counts and shares are approximate.", "A shell's centre is the mean energy of the middle 80% of its filled states, over all its element's atoms, and its marks are the means around their 10% and 90% points. Its count includes its share of the bonds, so a formally empty shell has one too.", "Energies are from the Fermi level, and states are counted down to −12 eV, or −17 for Ta 5d and Nb 4d. A shell may have gaps between its marks, so its centre is a mean and needn't be a level. Weight in a distant band can pull a mark far out, and the centre too.", "Densities of states are of both spins, and are converged to about 5%, except beside narrow peaks and in dips. Those at the Fermi level are averaged over about 0.1 eV, so beside a steep edge they take in its tail.", "The rest of the states lies in shells that aren't named, such as most elements' outer s, or in no orbital, as between the atoms. Most metals' empty p shells aren't projected on, so their neighbours' counts and shares take in part of that weight.", "These states are calculated without spin–orbit coupling, which would split Au 5d and Ta 5d."], "values": {"filled_shells": {"Ta 5d": {"electrons_per_atom": 4.0, "centre_eV": -1.76, "lower_mark_eV": -3.7, "upper_mark_eV": -0.4}, "Nb 4d": {"electrons_per_atom": 4.3, "centre_eV": -1.89, "lower_mark_eV": -4.5, "upper_mark_eV": -0.4}, "Au 5d": {"electrons_per_atom": 9.4, "centre_eV": -5.58, "lower_mark_eV": -6.1, "upper_mark_eV": -3.7}}, "states_at_the_fermi_level_per_eV_per_atom": 0.94, "mean_states_per_eV_per_atom_in_ranges_from_the_fermi_level": {"−1.5 to 0 eV": 1.24, "−0.3 to 0 eV": 0.95, "0 to 0.3 eV": 1.01, "0 to 1.5 eV": 0.71}, "shares_at_the_fermi_level_percent": {"Nb 4d": 53, "Ta 5d": 30, "Au 5d": 3, "the rest": 14}, "states_at_the_fermi_level_per_eV_per_atom_of_its_element": {"Ta 5d": 0.75, "Nb 4d": 0.99, "Au 5d": 0.23}}, "structure": {"cell": {"a": 3.363, "b": 4.7, "c": 9.05}, "sites": [["Ta", "1a", 0, 0, 0], ["Ta", "2r", 0, 0.5, 0.2523], ["Nb", "1f", 0.5, 0.5, 0], ["Nb", "1h", 0.5, 0.5, 0.5], ["Nb", "2s", 0.5, 0, 0.2475], ["Au", "1c", 0, 0, 0.5]], "relaxed_in": "r²SCAN", "starting_structure": "a calculated one from the Alexandria database"}, "ground_state": {"method": "r²SCAN", "program": "our DFT code", "energy_above_hull_meV_per_atom": 52, "magnetic_order": "none"}, "notes_on_the_results": {"notes": ["Within 1.5 eV of the Fermi level the density of states, per eV and atom and averaged over about 0.1 eV, is highest (1.45) at −0.60 eV. It stays above half of that from −2.38 to +0.58 eV, which reaches beyond those 1.5 eV. Within 1.5 eV of the Fermi level it is lowest (0.44) at +1.00 eV."]}, "run_times": {"this_property": ["Our DFT code, r²SCAN single point with density of states (8 atoms, 352 k-points, 2,240-point k-mesh for the density of states): 27 s on 16 vCPUs (AMD EPYC)."]}}